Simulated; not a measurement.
{"formula": "Co5FeO12", "space_group": "C2/m", "property": "electric field gradients and quadrupole couplings", "method": {"name": "r²SCAN+U+rVV10 (U = 2.3 eV on Co and 2.5 eV on Fe)", "program": "dft", "known_error": "In our tests on 74 crystals, none a known magnet or with a U, 83 quadrupole couplings lay typically 10% from the measured ones, but small ones can be far off, and in four salts with nearly degenerate d orbitals Fe's Mössbauer splittings were mostly 1.6 to 3 times too large."}, "notes": ["The gradients are for atoms at rest. Vzz is the tensor's principal value of largest size. A coupling is the size of eQVzz/h, for the isotope's tabulated quadrupole moment Q (Stone, IAEA, INDC(NDS)-0833, 2021). A site's number counts its element's sites in the structure's order.", "The remaining notes are on the crystal's structure and ground state.", "In our tests on oxides, the gap in r²SCAN with a U missed measured ones by 0.5 eV on average, and was about as often too wide as too narrow.", "r²SCAN+U+rVV10 can choose the wrong magnetic order, or give one to a crystal that really has none."], "caution": "The crystal's structure or ground state is in some doubt; see the notes after the results.", "values": {"sites": {"Co1": {"Vzz_1e21_V_per_m2": 13.4, "asymmetry": 0.01, "Vzz_axis": "at 60° to its shortest bond (to O)", "isotope": "59Co", "quadrupole_coupling_size_MHz": 136, "highest_NQR_line_MHz": 29.2}, "Co2": {"Vzz_1e21_V_per_m2": 13.4, "asymmetry": 0.01, "Vzz_axis": "at 60° to its shortest bond (to O)", "isotope": "59Co", "quadrupole_coupling_size_MHz": 136, "highest_NQR_line_MHz": 29.2}, "Co3": {"Vzz_1e21_V_per_m2": 12.8, "asymmetry": 0.0, "Vzz_axis": "at 60° to its shortest bond (to O)", "isotope": "59Co", "quadrupole_coupling_size_MHz": 129, "highest_NQR_line_MHz": 27.7}, "Fe": {"Vzz_1e21_V_per_m2": 2.63, "asymmetry": 0.0}, "O1": {"Vzz_1e21_V_per_m2": -4.18, "asymmetry": 0.34, "isotope": "17O", "quadrupole_coupling_size_MHz": 2.59, "highest_NQR_line_MHz": 0.759}, "O2": {"Vzz_1e21_V_per_m2": -2.45, "asymmetry": 0.02, "isotope": "17O", "quadrupole_coupling_size_MHz": 1.51, "highest_NQR_line_MHz": 0.454}, "O3": {"Vzz_1e21_V_per_m2": -2.46, "asymmetry": 0.03, "isotope": "17O", "quadrupole_coupling_size_MHz": 1.52, "highest_NQR_line_MHz": 0.457}, "O4": {"Vzz_1e21_V_per_m2": -4.18, "asymmetry": 0.34, "isotope": "17O", "quadrupole_coupling_size_MHz": 2.59, "highest_NQR_line_MHz": 0.759}}}, "structure": {"cell": {"a": 4.864, "b": 8.424, "c": 8.847, "beta": 100.55}, "sites": [["Co", "2a", 0, 0, 0], ["Co", "4g", 0, 0.3333, 0], ["Co", "4h", 0, 0.1667, 0.5], ["Fe", "2d", 0, 0.5, 0.5], ["O", "4i", 0.1328, 0, 0.3918], ["O", "4i", 0.2979, 0, 0.8933], ["O", "8j", 0.2023, 0.1668, 0.1067], ["O", "8j", 0.1295, 0.3344, 0.3918]], "relaxed_in": "r²SCAN+U+rVV10 (U = 2.3 eV on Co and 2.5 eV on Fe)", "starting_structure": "a calculated one from the Materials Project"}, "ground_state": {"method": "r²SCAN+U+rVV10", "program": "dft", "energy_above_hull_meV_per_atom": 214, "magnetic_order": "ferrimagnetic", "kind_of_order_is_decided_in_this_method": false}, "notes_on_the_results": {"notes": ["By Löwdin's projections, Co1's d orbitals hold 7.05 electrons, and dxy + dx²−y² − (dxz + dyz)/2 − dz² is +0.36, with z along the axis of Vzz; Co2's d orbitals hold 7.05 electrons, and dxy + dx²−y² − (dxz + dyz)/2 − dz² is +0.36, with z along the axis of Vzz; Co3's d orbitals hold 7.08 electrons, and dxy + dx²−y² − (dxz + dyz)/2 − dz² is +0.35, with z along the axis of Vzz. These counts move charge from anions to cations, so they compare only between sites with like neighbours, and to about 0.03 electron. A positive imbalance makes Vzz more positive, but uneven p orbitals, which aren't counted, often outweigh it.", "The gradients are those of the magnetic state, whose order, uneven filling of the orbitals or slight distortion can give a site a gradient or an asymmetry that the structure's symmetry forbids. Where it makes a site's atoms differ, the largest is given. Vzz runs from −2.5 to +12.8 at Co3. An NQR line leaves out the hyperfine field of that order, which would split it.", "The remaining notes are on the crystal's structure and ground state.", "The magnetic order is undecided, since the lowest states are too close to rank with confidence.", "The electrons with a U may settle in several states, and this is the lowest that a search found in this cell."]}, "run_times": {"this_property": ["r²SCAN+U+rVV10 single point with electric field gradients (18 atoms, 256 k-points, spin-polarised): 73 s on 16 vCPUs (AMD EPYC).", "r²SCAN+U+rVV10 single point (18 atoms, 256 k-points, spin-polarised): 85 s on 16 vCPUs (AMD EPYC).", "Together these used 42 vCPU-minutes."]}}